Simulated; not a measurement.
{"formula": "KRuO4", "space_group": "I4_1/a", "property": "effective masses", "method": {"name": "r²SCAN without spin–orbit coupling or phonons, as the bare bands' conductivity masses, averaged over each edge's carriers at 300 K", "program": "The DFT code and BoltzTraP2 26.3.1", "known_error": "We have no test on magnets or on bands as narrow as its electrons' and holes', whose masses depend strongly on the functional, and whose real carriers often hop as small polarons."}, "notes": ["A carrier's mass is the harmonic mean over directions.", "The distance to the next band is the least at one k-point, among the states within 0.1 eV of the edge.", "The moments are held in their order, which a real crystal may have lost at 300 K. Another order, even of nearly the same energy, can halve or double a heavy mass.", "Values are capped at 50 mₑ. A heavier mass is only rough, and the interpolation's noise can make it far too light.", "Coordinates of k are in the reciprocal axes of the conventional cell.", "The remaining notes are on the crystal's structure and ground state.", "r²SCAN can choose the wrong magnetic order, or give one to a crystal that really has none."], "caution": "Some of these results are doubtful; see the notes after them.", "structure": {"origin_choice": 2, "cell": {"a": 5.652, "c": 12.607}, "sites": [["K", "4a", 0, 0.25, 0.125], ["Ru", "4b", 0, 0.25, 0.625], ["O", "16f", 0.1227, 0.0248, 0.6991]], "relaxed_in": "r²SCAN", "starting_structure": "a measured one from the Crystallography Open Database"}, "values": {"electron_mass_mₑ": 5.8, "electron_masses_by_direction_mₑ": {"in the ab plane": 4.0, "along c": "over 50"}, "electron_density_of_states_mass_mₑ": 6.8, "effective_density_of_conduction_states_at_300_K_per_cm3": 4.4e+20, "conduction_bottom_at": "Γ", "distance_to_the_next_conduction_band_of_its_spin_eV": 0.3, "hole_mass_mₑ": 23, "hole_masses_by_direction_mₑ": {"in the ab plane": 16, "along c": "over 50"}, "hole_density_of_states_mass_mₑ": 25, "effective_density_of_valence_states_at_300_K_per_cm3": 3.2e+21, "valence_top_at": "zone-boundary point k = (0.5, 0.5, 0)", "distance_to_the_next_valence_band_of_its_spin_eV": 2.33}, "ground_state": {"method": "r²SCAN", "program": "dft", "energy_above_hull_meV_per_atom": 0, "magnetic_order": "antiferromagnetic"}, "notes_on_the_results": {"notes": ["Electrons, whose edge lies at Γ: 3.97 mₑ in the ab plane and 65 along c, with a harmonic mean of 5.78. Their density-of-states mass, with all bands and valleys, is 6.79 mₑ. At the edge's own wavevector, the next band of its spin lies 0.47 eV higher. Among the states within 0.1 eV of the edge, that vertical distance falls to about 0.30 eV.", "Holes, whose edge lies at the zone-boundary point k = (0.5, 0.5, 0): 15.5 mₑ in the ab plane and 950 along c, with a harmonic mean of 23.0. Their density-of-states mass, with all bands and valleys, is 25.2 mₑ. At the edge's own wavevector, the next band of its spin lies 2.51 eV lower. Among the states within 0.1 eV of the edge, that vertical distance falls to about 2.33 eV.", "The gap of these bands, 0.21 eV, is well under HSE06's, 1.59, but HSE06 can overstate the gaps of such compounds, so either may be the nearer.", "The real crystal may be a metal, without these band edges.", "The remaining notes are on the crystal's structure and ground state.", "Without a U, the gap in r²SCAN of a compound with moments on an open d shell can be several times too narrow.", "The ground state leaves out spin–orbit coupling, which is strong on Ru, and can change or remove the moments, and with them the order and any gap."]}, "run_times": {"this_property": ["r²SCAN single point with band energies, 5 runs (12 atoms, 180 k-points, spin-polarised): from 22 s (bands at 84 k-points) to 64 s (bands at 320 k-points) on 16 vCPUs (AMD EPYC), summing to 3.5 min.", "BoltzTraP2, band interpolation and Boltzmann transport (12 atoms, 6 bands, 324 irreducible k-points): 5 s on 4 vCPUs (AMD EPYC).", "Together these used 56 vCPU-minutes."]}}